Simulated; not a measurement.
{"formula": "NaTmS2", "space_group": "R-3m", "property": "phonon spectrum", "method": {"name": "harmonic phonons by finite displacements in r²SCAN", "program": "Our DFT code for the forces and phonopy 4.13 for the interpolation, with our own scripts for the force constants and sums", "known_error": "In our tests of r²SCAN on insulators without moments, the highest optical frequency at Γ, without any longitudinal shift, was typically 1.3% from the measured one (91 crystals) and the entropy at 298 K 1.2% (62), with nine in ten within about 6 and 4%, but one soft polar mode was 30% too low."}, "notes": ["The force constants are from frozen waves at 8 distinct wavevectors, on a superlattice that is at least 15 Å across.", "The LO–TO splitting is from Born charges and ε∞ found by perturbation theory in our DFT code with r²SCAN.", "The optical frequencies at Γ are without the shift of the longitudinal modes.", "The sums over the modes are given whether or not the crystal survives to each temperature, and leave out anharmonicity and thermal expansion.", "The sums also lack the part of the 4f electrons that are held in the core.", "An instability between the calculated wavevectors could be missed, as could a weak one to a uniform strain.", "The Debye temperature is that of a Debye spectrum with the same mean frequency, and can lie far from the usual one, which rests on the sound waves.", "The dispersion's lines are in the reciprocal axes of the conventional cell, and run from Γ up to the wave that doubles the primitive cell. A point with * is interpolated, which is least sure for the lowest branches, and can make a real mode imaginary. At ζ = 0 the longitudinal modes have their shift for that direction.", "Wavevectors q are in the reciprocal axes of the conventional cell.", "Our tests of these vibrations against measurement had no crystal with a partly filled 4f shell in the core.", "The remaining notes are on the crystal's structure and ground state.", "Tm is calculated as trivalent, with its 4f electrons held in the core, so their moment and levels are left out. Its PAW file is pslibrary's, regenerated with an added f projector that was set by agreement with VASP.", "Tm's empty 4f level may really lie below the conduction band, and narrow the gap.", "The gap in r²SCAN is usually too narrow, unless a real 4f level lies inside it."], "caution": "The crystal's structure or ground state is in some doubt; see the notes after the results.", "values": {"has_imaginary_modes": false, "highest_frequency_cm-1": 315, "optical_frequencies_at_gamma_cm-1": [122, 122, 188, 192, 192, 223, 223, 248, 288], "highest_longitudinal_frequency_at_gamma_cm-1": 315, "frequencies_at_zone_boundary_cm-1": {"q = (0, 0, 3/2)": [41, 41, 69, 120, 120, 185, 185, 193, 228, 228, 303, 305], "q = (0, 1/2, 1)": [74, 83, 119, 131, 161, 193, 220, 220, 223, 236, 262, 294], "q = (1/2, 0, 1/2)": [81, 84, 131, 140, 161, 172, 212, 227, 239, 239, 255, 294]}, "dispersion_cm-1": {"(ζ, 0, 0)": {"ζ = 0": [0, 0, 0, 122, 123, 188, 192, 223, 223, 248, 288, 315], "ζ = 3/8*": [78, 80, 125, 130, 164, 169, 207, 222, 228, 254, 258, 298], "ζ = 3/4": [58, 64, 97, 126, 153, 179, 206, 221, 223, 248, 276, 290], "ζ = 9/8*": [49, 53, 68, 120, 130, 185, 189, 222, 225, 228, 290, 304], "ζ = 3/2": [74, 83, 119, 131, 161, 193, 220, 220, 223, 236, 262, 294]}, "(ζ, ζ, 0)": {"ζ = 0": [0, 0, 0, 122, 123, 188, 192, 223, 223, 248, 288, 315], "ζ = 1/6*": [65, 75, 108, 132, 149, 172, 208, 220, 229, 252, 268, 300], "ζ = 1/4": [79, 99, 119, 144, 163, 170, 217, 228, 239, 252, 255, 287], "ζ = 1/3*": [79, 117, 117, 160, 162, 162, 224, 228, 233, 254, 256, 284], "ζ = 1/2": [74, 83, 119, 131, 161, 193, 220, 220, 223, 236, 262, 294]}, "(0, 0, ζ)": {"ζ = 0": [0, 0, 0, 122, 122, 192, 192, 215, 223, 223, 288, 312], "ζ = 3/8*": [16, 16, 25, 122, 122, 191, 191, 212, 224, 224, 290, 311], "ζ = 3/4*": [29, 29, 47, 120, 120, 188, 188, 204, 226, 226, 295, 310], "ζ = 9/8*": [38, 38, 63, 120, 120, 186, 186, 196, 227, 227, 300, 307], "ζ = 3/2": [41, 41, 69, 120, 120, 185, 185, 193, 228, 228, 303, 305]}}, "density_of_states": {"bin_width_cm-1": 20, "percent_of_modes": [0, 1, 2, 10, 5, 5, 10, 4, 11, 4, 8, 18, 9, 4, 8, 2]}, "mean_frequency_cm-1": 182, "mean_frequency_by_element_cm-1": {"Na": 155, "Tm": 108, "S": 233}, "debye_temperature_of_the_mean_frequency_K": 350, "widest_gap_cm-1": 0, "zero_point_energy_meV_per_atom": 33.9, "vibrational_free_energy_meV_per_atom": {"50 K": 33, "100 K": 30, "200 K": 13, "298 K": -15, "600 K": -142, "1000 K": -371}, "vibrational_entropy_J_per_K_mol_atoms": {"50 K": 2.9, "100 K": 9.9, "200 K": 22.6, "298 K": 31.5, "600 K": 48.3, "1000 K": 60.9}, "isochoric_heat_capacity_J_per_K_mol_atoms": {"50 K": 6.0, "100 K": 14.6, "200 K": 21.3, "298 K": 23.2, "600 K": 24.5, "1000 K": 24.8}, "isochoric_specific_heat_at_298_K_J_per_g_K": 0.362, "mean_on_site_force_constant_N_per_m": {"Na": 34, "Tm": 147, "S": 108}, "rms_displacement_along_one_axis_at_298_K_Å": {"Na": 0.127, "Tm": 0.083, "S": 0.087}, "rms_displacement_along_one_axis_at_0_K_Å": {"Na": 0.071, "Tm": 0.034, "S": 0.05}, "rms_displacement_by_axis_at_298_K_Å": {"Na": {"c": 0.118, "perpendicular to c": 0.131}, "Tm": {"c": 0.094, "perpendicular to c": 0.077}, "S": {"c": 0.09, "perpendicular to c": 0.085}}}, "structure": {"cell": {"a": 3.912, "c": 19.817}, "sites": [["Na", "3a", 0, 0, 0], ["Tm", "3b", 0, 0, 0.5], ["S", "6c", 0, 0, 0.2418]], "relaxed_in": "r²SCAN", "starting_structure": "a measured one from the Crystallography Open Database"}, "ground_state": {"method": "r²SCAN", "program": "our DFT code", "energy_above_hull_meV_per_atom": 0, "magnetic_order_without_4f_moments": "none"}, "notes_on_the_results": {"notes": ["The zone's boundary is listed only where a wave doubles the cell. The softest mode there has 80% of its kinetic energy on Tm and 20% on S, and moves the atoms mostly perpendicular to c. Tm moves furthest.", "The spectrum has no gap wider than 6 cm⁻¹.", "The remaining notes are on the crystal's structure and ground state.", "Learned potentials relaxed some other structures of this formula and put them higher, and DFT didn't calculate them, so one may still be lower."]}, "run_times": {"this_property": ["Our DFT code, r²SCAN single point, 19 runs: from 9 s (4 atoms, 256 k-points) to 42 s (8 atoms, 128 k-points) on 4 vCPUs (AMD EPYC), summing to 7.6 min.", "Our DFT code, r²SCAN single point, 15 runs (16 atoms, 64 k-points): 12 to 22 s each on 16 vCPUs (AMD EPYC), summing to 4.0 min.", "Our DFT code, r²SCAN DFPT permittivity and Born charges with their ground state (4 atoms, 108 k-points, 256-point k-mesh for the field's response in a reduced basis, 400-point k-mesh for the sum of the electric susceptibility): 71 s on 4 vCPUs (AMD EPYC).", "phonopy, phonon spectrum and thermal properties from given force constants (4 atoms): 1 s on 4 vCPUs (Intel Xeon).", "phonopy, phonon density of states from given force constants (4 atoms): 2 s on 4 vCPUs (Intel Xeon).", "phonopy, phonon dispersion from given force constants (4 atoms): 2 s on 4 vCPUs (Intel Xeon).", "Together these used 99 vCPU-minutes."]}}